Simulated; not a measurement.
{"formula": "Sr2AlSn", "space_group": "P2_1/m", "property": "plasma frequency and Fermi velocity", "method": {"name": "r²SCAN", "program": "The DFT code and BoltzTraP2 26.3.1", "known_error": "In our tests on 28 metals, its plasma frequencies missed the measured ones by 13% in the median and were mostly too high, most of all in the magnets Fe and FeSn, at 1.7 and 2.6 times the measured."}, "notes": ["BoltzTraP2 interpolated the bands from 1491 irreducible k-points. The sums over the Fermi surface are at 300 K, without spin–orbit coupling. The plasma frequency is Drude's, unscreened. All electrons are taken to have one mean free path λ, which isn't calculated. Correlations that make electrons heavier are left out."], "structure": {"cell": {"a": 6.586, "b": 4.527, "c": 9.6, "beta": 107.37}, "sites": [["Sr", "2e", 0.2095, 0.25, 0.4288], ["Sr", "2e", 0.7119, 0.25, 0.9308], ["Al", "2e", 0.1486, 0.25, 0.7838], ["Sn", "2e", 0.6484, 0.25, 0.2843]], "relaxed_in": "r²SCAN", "starting_structure": "a calculated one from the Alexandria database"}, "values": {"plasma_frequency_eV": 2.12, "rms_fermi_velocity_1e5_m_per_s": 3.48, "resistivity_times_mean_free_path_1e-16_ohm_m2": 40.9, "lowest_plasma_frequency_eV": 1.27, "highest_plasma_frequency_eV": 2.7, "resistivity_times_mean_free_path_along_best_axis_1e-16_ohm_m2": 27.1, "resistivity_times_mean_free_path_along_worst_axis_1e-16_ohm_m2": 90.2}, "ground_state": {"method": "r²SCAN", "program": "dft", "energy_above_hull_meV_per_atom": 60, "magnetic_order": "none"}, "notes_on_the_results": {"notes": ["The plasma frequency is 2.70 eV at 20° from the normal to the ab plane, 2.13 along b and 1.27 at 20° from a, with a root mean square of 2.12. On their own k-mesh, these sums have 0.48 states per eV and atom at the Fermi level.", "The resistivity times λ is 27.1 × 10⁻¹⁶ Ω m² at 2° from [101], 39.2 along b and 90.2 at 20° from a, with a harmonic mean of 40.9."]}, "run_times": {"this_property": ["r²SCAN single point with band energies, 7 runs (8 atoms, 168 k-points): from 9 s (bands at 198 k-points) to 34 s (bands at 1,491 k-points) on 16 vCPUs (AMD EPYC), summing to 1.9 min.", "BoltzTraP2, band interpolation and Boltzmann transport, 4 runs (8 atoms): from 2 s (5 bands, 198 irreducible k-points) to 10 s (5 bands, 1,491 irreducible k-points) on 4 vCPUs (Intel Xeon), summing to 18 s.", "Together these used 32 vCPU-minutes."]}}